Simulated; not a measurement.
{"series": "CH2C(CH2)CO* → CH2CCH2* + CO*, on the clean faces of conductors", "what_changes": "the face", "about": "These values are gathered from the members' own records, and the series may have further members that aren't given here. A pair of members is compared in the methods that have both. The methods disagree on it if two put it in opposite orders, each by more than any stated margin, and it's otherwise too close to tell if one is within that margin. Signs are counted likewise. A percentage is null where the mean size is within the margin. Agreement between methods doesn't show that they're right.", "quantities": [{"quantity": "the reaction's energy, in eV", "methods_and_checks": ["Plane-wave PAW DFT. rev-vdW-DF2 made the structures and vibrations, from starts that learned potentials proposed, and r²SCAN+rVV10, optB88-vdW and RPBE are single points on those structures. optB88-vdW is close kin to rev-vdW-DF2, so their agreement shows little, and RPBE has no dispersion, so it binds large fragments too weakly. A star marks what is adsorbed. Each fragment is alone in its cell on a clean face, where a film that grows is crowded and rough. Energies are electronic, with no zero-point energy unless they say so. Against 9 binding energies of H, O and small molecules on Ru, Rh and Ir, derived from measurements, the mean absolute error was 0.33 eV (29% of the mean size) in rev-vdW-DF2, 0.49 (43%) in r²SCAN+rVV10, 0.33 (29%) in optB88-vdW and 0.29 (25%) in RPBE. In rev-vdW-DF2, all of them were too strong. RPBE's error is mostly that of NH₃ and two alkanes, which it binds too weakly or not at all. In rev-vdW-DF2, 7 differences between them of over 0.2 eV (0.61 on average) were 25% off, and 100% had the right sign. So rev-vdW-DF2 missed our pass mark (0.2 eV and 25%, with differences under 50% off and 85% right in sign). Trends between faces are barely tested. No measured case had a halogen, a precursor or a large ligand, or was on Mo or a compound."], "members": [{"member": "Ru(0001)", "rev-vdW-DF2": -0.49, "r²SCAN+rVV10": -0.52, "optB88-vdW": -0.51, "RPBE": -0.76}, {"member": "Ru(10-11)", "rev-vdW-DF2": -0.64, "r²SCAN+rVV10": -0.66, "optB88-vdW": -0.55, "RPBE": -0.79}], "agreement": {"margin": 0.05, "all methods but RPBE": {"on_each_member's_sign": {"agree": 2, "disagree": 0}, "on_each_pair's_order": {"agree": 0, "disagree": 0, "too_close_to_tell": 1}}, "all methods": {"on_each_member's_sign": {"agree": 2, "disagree": 0}, "on_each_pair's_order": {"agree": 0, "disagree": 0, "too_close_to_tell": 1}}, "r²SCAN+rVV10 against rev-vdW-DF2": {"on_each_member's_sign": {"agree": 2, "disagree": 0}, "on_each_pair's_order": {"agree": 1, "disagree": 0}, "mean_difference": -0.025, "mean_absolute_difference_as_percent_of_the_mean_size": 4.4, "mean_absolute_difference_in_changes_between_members_as_percent_of_their_mean_size": 6.7}, "optB88-vdW against rev-vdW-DF2": {"on_each_member's_sign": {"agree": 2, "disagree": 0}, "on_each_pair's_order": {"agree": 0, "disagree": 0, "too_close_to_tell": 1}, "mean_difference": 0.035, "mean_absolute_difference_as_percent_of_the_mean_size": 9.7, "mean_absolute_difference_in_changes_between_members_as_percent_of_their_mean_size": 73.3}, "RPBE against rev-vdW-DF2": {"on_each_member's_sign": {"agree": 2, "disagree": 0}, "on_each_pair's_order": {"agree": 0, "disagree": 0, "too_close_to_tell": 1}, "mean_difference": -0.21, "mean_absolute_difference_as_percent_of_the_mean_size": 37.2, "mean_absolute_difference_in_changes_between_members_as_percent_of_their_mean_size": 80.0}}}, {"quantity": "the barrier, as the rise from the reactants to the highest of them, the top and the products, in eV", "methods_and_checks": ["Plane-wave PAW DFT. rev-vdW-DF2 made the structures and vibrations, from starts that learned potentials proposed, and r²SCAN+rVV10, optB88-vdW and RPBE are single points on those structures. optB88-vdW is close kin to rev-vdW-DF2, so their agreement shows little, and RPBE has no dispersion, so it binds large fragments too weakly. A star marks what is adsorbed. Each fragment is alone in its cell on a clean face, where a film that grows is crowded and rough. Energies are electronic, with no zero-point energy unless they say so. Against 15 barriers of small molecules on Ru, Rh, Ir and NiAl, derived from measurements (three are those of functionals that match molecular beams, one of them RPBE), the mean absolute error was 0.41 eV (46% of the mean size) in rev-vdW-DF2, 0.50 (55%) in r²SCAN+rVV10, 0.35 (39%) in optB88-vdW and 0.16 (18%) in RPBE. On average rev-vdW-DF2 put the 7 from the gas 0.56 eV (77%) too low, the 5 splittings on the surface 0.29 eV (31%) too low and the 3 recombinations 0.28 eV (22%) too high. In rev-vdW-DF2, 29 differences between them of over 0.2 eV (0.87 on average) were 58% off, and 86% had the right sign. So rev-vdW-DF2 missed our pass mark (0.2 eV and 25%, with differences under 50% off and 85% right in sign). RPBE met it. Trends between faces are barely tested. No measured case had a halogen, a precursor or a large ligand, or was on Mo or a silicide."], "members": [{"member": "Ru(0001)", "rev-vdW-DF2": 0.43, "r²SCAN+rVV10": 0.48, "optB88-vdW": 0.41, "RPBE": 0.2}, {"member": "Ru(10-11)", "rev-vdW-DF2": 0.54, "r²SCAN+rVV10": 0.6, "optB88-vdW": 0.53, "RPBE": 0.27}], "agreement": {"margin": 0.05, "all methods but RPBE": {"on_each_member's_sign": {"agree": 2, "disagree": 0}, "on_each_pair's_order": {"agree": 1, "disagree": 0}}, "all methods": {"on_each_member's_sign": {"agree": 2, "disagree": 0}, "on_each_pair's_order": {"agree": 1, "disagree": 0}}, "r²SCAN+rVV10 against rev-vdW-DF2": {"on_each_member's_sign": {"agree": 2, "disagree": 0}, "on_each_pair's_order": {"agree": 1, "disagree": 0}, "mean_difference": 0.055, "mean_absolute_difference_as_percent_of_the_mean_size": 11.3, "mean_absolute_difference_in_changes_between_members_as_percent_of_their_mean_size": 9.1}, "optB88-vdW against rev-vdW-DF2": {"on_each_member's_sign": {"agree": 2, "disagree": 0}, "on_each_pair's_order": {"agree": 1, "disagree": 0}, "mean_difference": -0.015, "mean_absolute_difference_as_percent_of_the_mean_size": 3.1, "mean_absolute_difference_in_changes_between_members_as_percent_of_their_mean_size": 9.1}, "RPBE against rev-vdW-DF2": {"on_each_member's_sign": {"agree": 2, "disagree": 0}, "on_each_pair's_order": {"agree": 1, "disagree": 0}, "mean_difference": -0.25, "mean_absolute_difference_as_percent_of_the_mean_size": 51.5, "mean_absolute_difference_in_changes_between_members_as_percent_of_their_mean_size": 36.4}}}]}